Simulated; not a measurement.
{"formula": "RbC4N5", "space_group": "P2_1/c", "property": "point defect", "of": {"defect": "Si on N's site", "site": ["N", "4e", 0.1169, 0.6346, 0.9139]}, "method": {"name": "r²SCAN supercell at one k-point, searched from several starting structures in PBEsol, corrected for its size, and set against HSE06's band edges", "program": "VASP 6.6.1, with our DFT code for the band edges and the permittivity, and pydefect 0.10.1 for the correction", "known_error": "Twenty-four acceptors' levels were 0.26 eV from measured ones on average, and mostly too deep; formation energies were 0.5 eV off for Schottky and Frenkel pairs, nearly all in halides, and a like calculation of neutral oxygen vacancies was 0.8 eV off."}, "notes": ["Only the nearest neighbours are listed, so longer bonds may be left out.", "The remaining notes are on the crystal's structure and ground state.", "The gap in r²SCAN is typically 20 to 30% too narrow, by our tests."], "caution": "Some of these results are doubtful; see the notes after them.", "values": {"stable_charges": null, "transition_levels": null, "formation_energy_with_fermi_level_at_valence_band_top_eV": null, "formation_energy_with_fermi_level_in_mid_gap_eV": null}, "structure": {"cell": {"a": 9.424, "b": 10.64, "c": 7.069, "beta": 102.88}, "sites": [["Rb", "4e", 0.1806, 0.1486, 0.4316], ["C", "4e", 0.1922, 0.5445, 0.4852], ["C", "4e", 0.1938, 0.6764, 0.4755], ["C", "4e", 0.3075, 0.7396, 0.0478], ["C", "4e", 0.4516, 0.7367, 0.6467], ["N", "4e", 0.0765, 0.7458, 0.3923], ["N", "4e", 0.1169, 0.6346, 0.9139], ["N", "4e", 0.192, 0.064, 0.9955], ["N", "4e", 0.2548, 0.6224, 0.0066], ["N", "4e", 0.4297, 0.2182, 0.7711]], "relaxed_in": "r²SCAN", "starting_structure": "a measured one from the Crystallography Open Database"}, "ground_state": {"method": "r²SCAN", "program": "our DFT code", "energy_above_hull_meV_per_atom": 294, "magnetic_order": "none"}, "notes_on_the_results": {"notes": ["Charges from +3 to −1 were calculated, in a supercell of 80 atoms whose images lie 10.4 Å apart. There, at one mean-value k-point, away from Γ, VASP relaxed 17 defect structures with PBEsol, and then, with r²SCAN, the best at each charge that the defect held. A relaxation stops, often at its first step in the second functional, once it is predicted to gain under 4 meV more in the first or 8 meV in the second, and that gain is counted. One that runs out of steps may have up to 50 meV left. The size correction (after Kumagai and Oba) uses a static permittivity of 3.8 to 4.1 by axis. Of three sites it is on the one that is lowest at a charge of −1, by 0.92 and 2.31 eV in PBEsol. Its other charges were started only there, and on another site its levels may differ. Of the five sites that N has, only three were calculated.", "The band edges are HSE06's, by our DFT code, 5.0 eV apart. Aligned by the mean electrostatic potential, HSE06's valence-band top lies 0.39 eV below r²SCAN's, and its conduction-band bottom 0.43 eV above r²SCAN's, whose gap is 4.17 eV with the supercell's settings. Unless it is said below, a deep level stays put while those edges move, so its depth changes by that edge's shift.", "The defect's levels aren't settled, since at a charge of +3 and +2 the whole cell rearranged.", "The study goes on without counting those runs of the defect, so none of the numbers below is settled. That leaves no calculated state at a charge of +3 and +2, though one there may be stable. It may lie far lower, so any formation energy below may be far too high, and any charge beyond those that were calculated is a guess. As the Fermi level rises through the gap, the defect's charge goes from +1 to 0, then −1. (+1/0) lies 2.58 eV above the valence-band top and 2.41 eV below the conduction-band bottom. (0/−1) lies 3.94 eV above the valence-band top and 1.05 eV below the conduction-band bottom.", "At a charge of −1, it has 2 N at 1.74 Å, where N had 2 N at 1.33 Å, and lies 0.4 Å off the site. At a charge of 0, with one unpaired electron and 61% of the atoms' spin on one C, it has 3 N at 1.65 to 1.69 Å, where N had 2 N at 1.33 Å, and lies 0.8 Å off the site, and one N atom has moved 1.5 Å towards the defect's site. At a charge of +1, it has 3 N at 1.71 to 1.75 Å, where N had 2 N at 1.33 Å, and lies 0.7 Å off the site, and one N atom has moved 1.7 Å towards the defect's site.", "Formation energy, not settled: 3.83 eV with the Fermi level in mid-gap (1.33 eV at the valence-band top and 2.87 eV at the conduction-band bottom), with chemical potentials, counted from the elements at 0 K, of −2.99 eV for Si and 0.00 eV for N, in equilibrium with solid Si₃N₄ from the Materials Project. By these energies the crystal can't form from N₂ at 1000 K and 1 bar (−1.03 eV for N), so, of the growths that its competing phases allow, the one that needs the least of that gas is taken, whether or not it is the best. These energies put the crystal 290 meV per atom above its competing phases of other formulas, so it is taken as level with them, which narrows the chemical potentials' range or fixes them.", "At a charge of −1 the defect can capture a hole from the valence-band top, which frees 3.94 eV. Its luminescence isn't settled, since its levels aren't, so these numbers are only for information. The atoms then rearrange, by 11.4 amu^½ Å in mass-weighted distance, and give 1.00 eV to phonons, so the emission peaks at 2.94 eV. Of that relaxation, 0.28 eV is the correction for the cell's size, mostly for the ions' polarisation beyond it. The motion and its forces are only those within the cell. An atom moves by 1.5 Å or more, so that distance is too long if a like site lies nearer. By the forces that set off that motion, the phonons' mean energy is 71 meV, and so the Huang–Rhys factor is 14. That makes the band 0.63 eV wide at half its height in the cold, and 0.67 eV at 300 K. The two states' parabolas cross 2.2 eV up, which is the classical barrier to capture without light. Any error in HSE06's gap passes into these energies.", "At a charge of +3, +2 and +1 at least one starting structure didn't settle, or rearranged the whole cell, and is left out.", "These further numbers aren't settled. States at a charge of +3 and +2 aren't counted, since the whole cell rearranged. If they are counted, then by r²SCAN's own states, at +3, +2, +1, 0 and −1, (+2/+1) lies 2.09 eV above the valence-band top, and the uncounted state at a charge of +3 misses being stable by 0.23 eV."]}, "run_times": {"this_property": ["Our DFT code, r²SCAN single point (40 atoms, 20 k-points): 16 s on 4 vCPUs (Intel Xeon 6975P-C).", "Our DFT code, HSE06 single point with band energies (40 atoms, 12 k-points, bands at 1 k-point): 2.2 min on 32 vCPUs (AMD EPYC).", "Our DFT code, r²SCAN single point with band energies (40 atoms, 36 k-points, bands at 4 k-points): 7 s on 16 vCPUs (AMD EPYC).", "Our DFT code, r²SCAN DFPT Γ-point phonons, permittivity and Born charges with their ground state (40 atoms, 20 k-points, further k-points of its own for the field's response): 2.6 min on 16 vCPUs (AMD EPYC).", "pydefect, finite-size charge corrections, 19 runs: 2 to 3 s each on 4 vCPUs (AMD EPYC), summing to 49 s.", "Its runs, timed or not, include those on the perfect crystal, and any on an element, but not those behind its hull of competing phases."]}}